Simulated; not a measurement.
{"formula": "C13H15NOS2", "space_group": "P2_1", "property": "orbital make-up of the electronic states", "method": {"name": "r²SCAN+rVV10, with Löwdin's projections of the states", "program": "our DFT code", "known_error": "In our tests on 61 crystals, our DFT code and VASP agreed within 0.05 eV on a centre and 1 point on a share nine times in ten, but another choice of orbitals often changes a share by 10 to 60% of itself, and typically moves a centre by 0.1 eV, or by 0.3 for an early metal's d and 0.7 for a metal's p."}, "notes": ["Our DFT code projects the states on free atoms' orbitals, made orthogonal by Löwdin's method, and our own script averages over energy, so counts and shares are approximate.", "A shell's centre is the mean energy of the middle 80% of its filled states, over all its element's atoms, and its marks are the means around their 10% and 90% points. Its count includes its share of the bonds, so a formally empty shell has one too.", "Energies are from the valence-band top, and states are counted down to −12 eV. A shell may have gaps between its marks, so its centre is a mean and needn't be a level. Weight in a distant band can pull a mark far out, and the centre too.", "The shares of the highest filled and the lowest empty state are means over any states that are degenerate with them. Those within 0.3 eV can differ, since a flatter band nearby can outweigh that state.", "The rest of the states lies in shells that aren't named, such as most elements' outer s, or in no orbital, as between the atoms.", "The remaining notes are on the crystal's structure and ground state.", "In a crystal of molecules, the gap in r²SCAN+rVV10 was typically 35 to 45% narrower than by G₀W₀ in our tests."], "caution": "Some of these results are doubtful; see the notes after them.", "structure": {"cell": {"a": 8.83, "b": 6.921, "c": 10.094, "beta": 96.42}, "sites": [["C", "2a", 0.0322, 0, 0.3357], ["C", "2a", 0.0746, 0.347, 0.7242], ["C", "2a", 0.1634, 0.0316, 0.2526], ["C", "2a", 0.1839, 0.7739, 0.905], ["C", "2a", 0.2181, 0.6383, 1.0053], ["C", "2a", 0.2377, 0.9469, 0.6975], ["C", "2a", 0.2665, 0.3766, 0.5571], ["C", "2a", 0.2793, 0.799, 0.8046], ["C", "2a", 0.3043, 0.1466, 0.7381], ["C", "2a", 0.3512, 0.5301, 1.009], ["C", "2a", 0.4125, 0.6893, 0.8094], ["C", "2a", 0.4499, 0.5584, 0.9127], ["C", "2a", 0.4663, 0.1711, 0.703], ["H", "2a", 0.0313, 0.633, 0.6519], ["H", "2a", 0.0731, 0.9554, 0.4374], ["H", "2a", 0.0811, 0.8604, 0.9032], ["H", "2a", 0.1138, 0.9596, 0.6803], ["H", "2a", 0.1219, 0.0732, 0.1506], ["H", "2a", 0.1411, 0.6192, 0.0804], ["H", "2a", 0.2374, 0.1458, 0.2974], ["H", "2a", 0.23, 0.8995, 0.2475], ["H", "2a", 0.2784, 0.9031, 0.6035], ["H", "2a", 0.3005, 0.1685, 0.8446], ["H", "2a", 0.378, 0.4233, 0.0865], ["H", "2a", 0.4439, -0.022, 0.0814], ["H", "2a", 0.4869, 0.7047, 0.7313], ["H", "2a", 0.4644, 0.7629, 0.2269], ["H", "2a", 0.4759, 0.5333, 0.3039], ["O", "2a", 0.0493, 0.2547, 0.8216], ["N", "2a", 0.2111, 0.3028, 0.6683], ["S", "2a", 0.1884, 0.527, 0.4412], ["S", "2a", 0.4467, 0.285, 0.5412]], "relaxed_in": "r²SCAN+rVV10", "starting_structure": "a measured one from the Crystallography Open Database"}, "values": {"filled_shells": {"C 2p": {"electrons_per_atom": 2.8, "centre_eV": -4.79, "lower_mark_eV": -9.0, "upper_mark_eV": -1.4}, "H 1s": {"electrons_per_atom": 0.7, "centre_eV": -5.27, "lower_mark_eV": -9.9, "upper_mark_eV": -2.7}, "O 2p": {"electrons_per_atom": 4.6, "centre_eV": -3.41, "lower_mark_eV": -6.9, "upper_mark_eV": -1.0}, "N 2p": {"electrons_per_atom": 3.3, "centre_eV": -6.01, "lower_mark_eV": -10.9, "upper_mark_eV": -1.0}, "S 3p": {"electrons_per_atom": 4.1, "centre_eV": -2.1, "lower_mark_eV": -6.0, "upper_mark_eV": 0.0}}, "shares_within_0.3_eV_of_the_valence_band_top_percent": {"S 3p": 87, "C 2p": 7, "N 2p": 2, "H 1s": 1, "the rest": 3}, "shares_within_0.3_eV_of_the_conduction_band_bottom_percent": {"C 2p": 49, "S 3p": 30, "O 2p": 9, "N 2p": 3, "H 1s": 2, "the rest": 6}, "shares_of_the_highest_filled_state_percent": {"S 3p": 87, "C 2p": 7, "N 2p": 2, "H 1s": 1, "the rest": 3}, "shares_of_the_lowest_empty_state_percent": {"C 2p": 50, "S 3p": 29, "O 2p": 9, "N 2p": 4, "H 1s": 2, "the rest": 6}}, "ground_state": {"method": "r²SCAN+rVV10", "program": "our DFT code", "energy_above_hull_meV_per_atom": 151, "magnetic_order": "none"}, "notes_on_the_results": {"notes": ["What a shell has below the lowest energy that is counted, as in the 2s bands of N, O and F, is left out, so its count can be short. That limit may run through a band here, so the marks and centres of N 2p may depend on it.", "The remaining notes are on the crystal's structure and ground state.", "Its volume ends 9% smaller than in the measured structure from which it began. The calculation leaves out thermal and zero-point expansion."]}, "run_times": {"this_property": ["Our DFT code, r²SCAN+rVV10 single point with density of states (64 atoms, 36 k-points, 336-point k-mesh for the density of states): 3.1 min on 16 vCPUs (AMD EPYC)."]}}